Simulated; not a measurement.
{"formula": "Ba2Se3S", "space_group": "P1", "property": "electronic permittivity and Born charges", "method": {"name": "HSE06 perturbation theory, with the ions held, on the structure from r²SCAN+rVV10", "program": "dft", "known_error": "In our tests of HSE06 on 19 crystals without moments, the electronic permittivity was typically 2% from the measured one, and at worst 35% too low."}, "notes": ["The indices and the reflectance, at normal incidence, hold well below the gap and above the vibrations, and the polarisability is by Clausius and Mossotti's relation. A single permittivity is a mean over directions, and the single index and the reflectance follow from the mean electronic permittivity. The principal indices are listed lowest first, and the birefringence is their spread.", "Tensors have x along a and y in the plane of a and b, and a Born tensor is that of the atom at its site's listed position, with a row for each direction of the field. An element's sites are numbered in the structure's order.", "The structure's stability wasn't tested in HSE06.", "The remaining notes are on the crystal's structure and ground state.", "The gap in r²SCAN+rVV10 is typically 20 to 30% too narrow, by our tests."], "caution": "Some of these results are doubtful; see the notes after them.", "values": {"electronic_permittivity": 5.61, "refractive_index": 2.37, "principal_refractive_indices": [2.053, 2.192, 2.796], "birefringence": 0.743, "reflectance_below_the_gap": 0.165, "electronic_polarisability_Å3_per_formula_unit": 27.8, "electronic_permittivity_tensor": [[5.0, 0.74, 0], [0.74, 7.62, -0.03], [0, -0.03, 4.21]], "born_charges_e": [{"site": "Ba1", "mean": 2.6, "tensor": [[2.56, -0.02, 0.01], [-0.02, 2.53, -0.11], [-0.02, -0.17, 2.71]]}, {"site": "Ba2", "mean": 2.63, "tensor": [[2.6, -0.03, 0], [-0.02, 2.49, -0.06], [-0.03, -0.18, 2.8]]}, {"site": "Se1", "mean": -1.29, "tensor": [[-1.28, 0.19, -0.04], [0.27, -1.25, 0.02], [-0.03, 0.07, -1.34]]}, {"site": "Se2", "mean": -1.3, "tensor": [[-1.27, 0.19, -0.04], [0.28, -1.25, 0.02], [-0.01, 0.08, -1.36]]}, {"site": "Se3", "mean": -1.14, "tensor": [[-1.17, -0.32, 0.05], [-0.42, -0.89, 0.1], [0.06, 0.13, -1.35]]}, {"site": "S", "mean": -1.5, "tensor": [[-1.44, 0, 0.03], [-0.1, -1.63, 0.03], [0.04, 0.07, -1.45]]}]}, "structure": {"cell": {"a": 4.877, "b": 5.402, "c": 8.501, "alpha": 85.95, "beta": 73.9, "gamma": 63.67}, "sites": [["Ba", "1a", 0, 0, 0], ["Ba", "1a", 0.2397, 0.4988, 0.4918], ["Se", "1a", 0.6194, 0.0321, 0.7171], ["Se", "1a", 0.6194, 0.4638, 0.7746], ["Se", "1a", 0.839, 0.5493, 0.2227], ["S", "1a", 0.3908, 0.9561, 0.2679]], "relaxed_in": "r²SCAN+rVV10", "starting_structure": "a calculated one from the Open Quantum Materials Database"}, "ground_state": {"method": "r²SCAN+rVV10", "program": "dft", "energy_above_hull_meV_per_atom": 24, "magnetic_order": "none"}, "notes_on_the_results": {"notes": ["Those differ slightly, which adds to the error of any difference between the runs, and can by itself fail a check.", "The field's first k-mesh was too coarse, so HSE06's response is from a finer one.", "Where the gap without exact exchange is narrow or closed, as it is here, HSE06's electronic permittivity can be far off."]}, "run_times": {"this_property": ["HSE06 single point (6 atoms, 48 k-points): 31 s on 16 vCPUs (Intel Xeon).", "HSE06 DFPT permittivity and Born charges with their ground state (6 atoms, 48 k-points): 11 min on 16 vCPUs (AMD EPYC).", "r²SCAN DFPT permittivity and Born charges with their ground state (6 atoms, 48 k-points): 78 s on 16 vCPUs (Intel Xeon).", "r²SCAN DFPT permittivity and Born charges with their ground state (6 atoms, 140 k-points, 432-point k-mesh for the density and further k-points of its own for the field's response): 2.1 min on 16 vCPUs (AMD EPYC).", "HSE06 DFPT permittivity and Born charges with their ground state (6 atoms, 168 k-points, further k-points of its own for the field's response): 5.3 min on 32 vCPUs (Intel Xeon).", "Together these used 6.8 vCPU-hours."]}}